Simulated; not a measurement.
{"property": "core-level binding energies and their shifts (XPS)", "surface": "Si₀.₅Ge₀.₅(100), with OH on each dimer's Si and H on its Ge, on alternate sides of the row", "species": "BCl3 (boron trichloride), adsorbed whole. Its B is bonded to 1 O of the surface. It accepts 1 hydrogen bond.", "structure_from": "r²SCAN+rVV10 in our DFT code relaxed it, after a search with a learned potential. It's the lowest structure found in which the adsorbate stays whole, and its reactions, which may lead lower, weren't searched for. In that functional it lies at -0.89 eV from the clean slab and the free adsorbate.", "series": ["Core levels after adsorption of chlorinating gases on Si₀.₅Ge₀.₅(100), with OH on each dimer's Si and H on its Ge, on alternate sides of the row, changing the gas", "Core levels after adsorption of BCl3 on the hydroxylated (100) faces of Si and Ge, changing the share of Ge", "Core levels after adsorption of BCl3 on Si₀.₅Ge₀.₅(100), changing how the surface is ended"], "slab": "The slab was cut from the bulk crystal, with 7 atomic layers and an H-capped back. The lowest 2 layers and their H are held. The best arrangements from annealing with the learned potential PET-MAD-S were at most 0.01 eV lower in DFT. Here its cell has 28 Si, 28 Ge, 24 H, 4 O, B and 3 Cl in all, on 1.22 nm², which makes 0.82 of the added species per nm². The alloy is one random arrangement, with each layer half Ge and every dimer Si–Ge, whereas Ge gathers at a real face.", "definition": "A binding energy is the energy that takes one electron out of that atom's core shell, with the other electrons relaxed and the nuclei held, as in the main line of an X-ray photoelectron spectrum (XPS). It counts from the clean face's vacuum level, with the substrate's own lines held where they are on the clean face, as spectra are aligned in practice. A measured spectrum counts from the sample's Fermi level, and so lies several eV lower, so it's the distances between the lines here, the substrate's included, that compare with one. A shift is this line less the other, so that a positive one is a higher binding energy. Its initial-state part is the change in the depth of the shell's Kohn–Sham level without a hole, and its final-state part is the rest, which is negative where the hole is better screened. Satellites, multiplets and vibrations are left out.", "method": "Plane-wave PAW DFT in VASP 6.6.1, in r²SCAN, HSE06 and PBEsol, all on that one structure, with a cutoff of 450 eV, real-space projectors, Gaussian smearing of 0.05 eV, a shifted 2×2 mesh, and the Coulomb kernel cut off across the vacuum. The PAW files are Si_GW, Ge_d, H, O, B and Cl_GW. Each energy is the difference of two self-consistent total energies, with and without the hole (ΔSCF). The hole is spherical and has no spin, and the rest of the core is frozen. The runs have no spin. The electron leaves the slab. Our own classical correction turns the thin slab, with a hole in every cell, into a thick solid with one hole. It treats the hole as a charge in a layered dielectric (after Komsa and Pasquarello, Phys. Rev. Lett. 110, 095505, 2013), whose permittivity is the slab's own answer to a field in r²SCAN. With a hole the bands' fillings are held, with few or no empty bands, so VASP's warnings of too few bands and of their order are expected. The energy is minimised until a step gains under 3 meV, or for at most 16 steps (twice, if those still gain over 30), in PBEsol from the ground state's orbitals, and then in each other functional from the last one's. That aims at the state which grows out of the ground state, though where the hole pulls an empty level down, electrons can drift into it. Ge's 3d shell is in the valence, so a hole in its 3p shell stands in for one in 3d. HSE06 took one point of that mesh, plus r²SCAN's change from there to the whole mesh. Charges are Bader's, from critic2, and count the hole's own. They're only a rough guide to a shift, since a hole makes its atom's basin swell, and the border between two atoms of one element moves easily. So a species' gain of Bader electrons overstates what the hole draws from the slab, most of all where its atom is bonded to the surface. A bond here is a distance within about 0.4 Å of the sum of two covalent radii.", "scale": "The calculation gives only differences, so each functional is made to match one measured line of each element, which no shift depends on: B 1s at 199.98 eV in BCl3 gas (as given by Beach, 1985); Cl 2p3/2 at 207.39 eV in HCl gas (as given by Beach, 1985); O 1s at 539.9 eV in H2O gas (as given by Ozaki et al., 2016); Ge 3d5/2 at 36.85 eV in GeH4 gas (our estimate from the unresolved doublet's 36.9 eV in Perry and Jolly, 1973, on a later calibration); Si 2p3/2 at 107.1 eV in SiH4 gas (our estimate from the 107.3 eV that Ozaki et al., 2016 give for Si 2p, which we take for the doublet's centre).", "known_errors": "Our lab check was on bare and ended faces of Si, Ge, diamond and SiC, small organic molecules on Si and Ge, and bare III–V faces. r²SCAN missed 31 measured shifts between two lines of one element in one sample by 0.12 eV on average, or 25% of their mean size (HSE06 by 0.12 eV and PBEsol by 0.14 eV), and by 0.6 at most, and had the right sign in 24 of the 25 of 0.2 eV or more. It missed 6 distances between lines of unlike elements by 0.17 eV on average, or 0.06% (HSE06 by 0.16 eV and PBEsol by 0.24 eV), and by 0.3 at most. In a change of those from one species or surface to another it missed by 0.23 eV, or 25% of the changes' mean size. That met our own marks. It had no case like this one, with such a species on this sort of substrate, so these values' errors may be larger. On the molecules by which we chose the PAW files, r²SCAN's shifts differed on average from those of all-electron PySCF, whose whole core relaxes, by 0.10 eV for B (3%; 5 molecules; 0.12 eV in the final-state part alone), 0.09 eV for Cl (3%; 7 molecules; 0.03 eV in the final-state part alone), 0.03 eV for O (2%; 8 molecules; 0.05 eV in the final-state part alone), 0.04 eV for Ge (1%; 5 molecules; 0.10 eV in the final-state part alone) and 0.18 eV for Si (7%; 6 molecules; 0.11 eV in the final-state part alone). In tests on a few insulators and semiconductors, a line moved by 0.03 eV on average and 0.16 at most with the holes twice as far apart, at the same coverage (21 holes, in PBEsol); by 0.03 eV on average and 0.10 at most with a thicker slab (9 holes, in PBEsol); by 0.01 eV on average and 0.08 at most with a finer k-mesh (15 holes, in PBEsol); by 0.03 eV on average and 0.13 at most with a cutoff of 600 eV and exact projectors (9 holes, in r²SCAN). Between our thin slabs of one compound, the distance of the substrate's own lines from each other varies by up to about 0.4 eV (0.7 in SrTiO₃). No shift of a surface species from a free molecule was checked against measurements, and such a one also has the error of the face's vacuum level. The lines are for this coverage, and include the field of the species in the other cells. In three PBEsol tests outside metals, a quarter of the coverage moved a line by 0.14 to 0.37 eV, or 14 to 27% of the species' change to the vacuum level. A line also depends on its structure: bonds 0.02 Å shorter moved one molecule's Hf 4f by 0.22 eV.", "substrate": {"about": "Its own lines are of a hole on one atom near the clean slab's middle, which is only 6 Å under its outermost atoms, moved by their initial-state shifts to the mean of that element's atoms there.", "binding_energy_eV": {"Si 2p3/2": {"r²SCAN": 103.64, "HSE06": 103.74, "PBEsol": 103.76}, "Ge 3d5/2": {"r²SCAN": 33.32, "HSE06": 33.42, "PBEsol": 33.37}}, "standard_deviation_of_those_atoms'_levels_in_r²SCAN_eV": {"Si": 0.15, "Ge": 0.1}, "electronic_permittivity_in_the_slab's_middle_in_r²SCAN": 12.3, "change_of_the_vacuum_level_from_the_clean_face's_in_r²SCAN_eV": 0.65}, "lines": [{"line": "B 1s", "atom": "B1", "which_is": "B in BCl3, bonded to 3 Cl, and to O of the surface", "atoms_like_it_with_itself": 1, "bond_lengths_ang": {"Cl": [1.81, 1.84, 1.86], "surface O": [1.54]}, "height_over_the_clean_face's_outermost_heavy_atom_ang": 0.8, "binding_energy_eV": {"r²SCAN": 197.86, "HSE06": 197.79, "PBEsol": 197.83}, "shifts": [{"from": "free BCl3's B bonded to 3 Cl", "eV": {"r²SCAN": -2.12, "HSE06": -2.19, "PBEsol": -2.15}, "initial-state_part_in_r²SCAN_eV": -0.39, "final-state_part_in_r²SCAN_eV": -1.73}], "in_r²SCAN": {"bader_charge_without_and_with_the_hole_e": [2.13, 0.88], "species'_gain_of_bader_electrons_with_the_hole": 0.42, "correction_for_the_hole's_images_already_included_eV": 2.84}}, {"line": "Cl 2p3/2", "atom": "Cl2", "which_is": "Cl in BCl3, bonded to B", "atoms_like_it_with_itself": 3, "bond_lengths_ang": {"B": [1.84]}, "height_over_the_clean_face's_outermost_heavy_atom_ang": 0.3, "binding_energy_eV": {"r²SCAN": 203.82, "HSE06": 203.82, "PBEsol": 203.8}, "shifts": [{"from": "free BCl3's Cl bonded to B", "eV": {"r²SCAN": -3.06, "HSE06": -3.07, "PBEsol": -3.06}, "initial-state_part_in_r²SCAN_eV": -1.23, "final-state_part_in_r²SCAN_eV": -1.83}], "in_r²SCAN": {"bader_charge_without_and_with_the_hole_e": [-0.73, 0.0], "species'_gain_of_bader_electrons_with_the_hole": 0.13, "range_of_the_like_atoms'_initial-state_shifts_from_this_one_eV": [-0.09, 0.03], "correction_for_the_hole's_images_already_included_eV": 2.77}}, {"line": "O 1s", "atom": "O3", "which_is": "surface O bonded to H and Si, and to B of the species", "atoms_like_it_with_itself": 1, "bond_lengths_ang": {"H": [0.97], "Si": [1.79], "species B": [1.54]}, "height_over_the_clean_face's_outermost_heavy_atom_ang": 0.0, "binding_energy_eV": {"r²SCAN": 538.72, "HSE06": 538.71, "PBEsol": 538.61}, "in_r²SCAN": {"bader_charge_without_and_with_the_hole_e": [-1.52, -0.97], "correction_for_the_hole's_images_already_included_eV": 2.67}}], "agreement_of_the_functionals": {"shifts_whose_sign_they_agree_on": 2, "shifts_whose_sign_they_disagree_on": 0, "their_mean_span": "0.04 eV, or 2% of the shifts' mean size"}, "clean_face's_top_atoms'_binding_energies_in_r²SCAN_eV": ["O bonded to H and Si, 0.0 Å deep: 536.54"], "structure": {"about": "In Å, with z along the outward normal. The atoms with lines are numbered, and the rest of the species and the slab's nearest atoms follow.", "cell_ang": [[11.067, 0.0, 0.0], [0.0, 11.067, 0.0], [0.0, 0.0, 24.0]], "atoms": ["B1 0.00 0.00 0.00", "Cl2 -1.71 -0.49 -0.49", "O3 0.95 -0.96 -0.74", "Cl 0.42 1.70 -0.62", "Cl 0.35 -0.22 1.77", "H 1.57 -1.39 -0.13", "Si 1.20 -1.25 -2.49", "H 0.48 4.10 -0.40", "H -4.38 -0.40 -0.30", "H -2.39 2.40 -0.82", "H 3.51 1.82 -0.85", "H -2.10 -3.63 -0.90", "H 3.26 -3.19 -0.89", "Ge 2.95 -2.95 -2.38", "O 0.39 5.02 -0.68", "O -5.07 -0.85 -0.81", "Si -0.69 -2.16 -3.52", "Si 2.10 0.62 -3.60"]}, "run_times": ["the ground state of a slab in VASP, in PBEsol and then r²SCAN, with its answer to a field (88 atoms): 647 s on 16 vCPUs (Intel Xeon).", "the ground state of a slab in VASP, in PBEsol and then r²SCAN and then HSE06 (88 atoms): 1,432 s on 16 vCPUs (Intel Xeon).", "a core hole of a slab in VASP, in PBEsol and then r²SCAN, 3 runs (88 atoms): 415 to 509 s each on 16 vCPUs (AMD EPYC, Intel Xeon).", "a core hole of a slab in VASP, in PBEsol and then r²SCAN and then HSE06, 3 runs (88 atoms): 810 to 944 s each on 16 vCPUs (AMD EPYC, Intel Xeon)."]}